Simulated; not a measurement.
{"formula": "WMoTe3Se", "space_group": "P-6m2", "property": "lattice thermal conductivity", "of": {"temperature_K": 600}, "method": {"name": "the phonons' Boltzmann equation with three-phonon, four-phonon and isotope scattering, and wave-like tunnelling between branches, on forces from r²SCAN+rVV10", "program": "The DFT code, phono3py 4.13 and FourPhonon 1.3, with our own scripts for the force constants", "known_error": "In our test of r²SCAN+rVV10 near 300 K on 14 crystals of layers or chains, and none of molecules, it was typically a factor of 1.4 from the measured value, and mostly too high."}, "notes": ["W and Mo are ordered here on sites with like surroundings, over which a real sample may mix them at random. The conductivity is the ordered model's. Scattering by disorder is left out, so the disordered alloy's may be several times lower, above all where it mixes unlike masses.", "The conductivity is a mean over directions, for the perfect lattice as it is at 0 K, whether or not that survives to this temperature.", "The force constants were fitted to the forces in 90 randomly displaced supercells, with Born charges found by perturbation theory with r²SCAN.", "Across weak bonds the value is the least sure: in three layered crystals, other random supercells moved it by 11 to 24%, and the ratio of the best direction to the worst by up to 37%.", "The strongest bonds set the cubic forces' share, which says little of a loosely held atom.", "The carriers' medians are weighted by the heat that each mode carries, and that of the free path needn't be the product of the other two. These medians follow whichever modes still carry the heat, so more scattering can raise them.", "The carriers' speed along a direction is only its part that way, and the figures that name no direction are of the mean.", "Branches are counted from the lowest at each wavevector.", "The phonons' mesh has 675 wavevectors, and a listed mode's share of the heat is that of all its equivalent wavevectors together. The modes nearest Γ also stand for the longer waves that the mesh misses, so their shares, and those of the lowest frequencies, depend on the mesh.", "Tunnelling between branches is in the conductivity, and is left out of the shares of the heat and of the medians.", "The grains' walls are taken to scatter every phonon. The values by axis within one grain include tunnelling.", "An element's sites are numbered in the order in which the structure lists them.", "Wavevectors q are in the reciprocal axes of the conventional cell.", "The values leave out spin–orbit coupling.", "The remaining notes are on the crystal's structure and ground state.", "The ground state's two gaps alone don't show whether spin–orbit coupling has inverted the bands.", "With spin–orbit coupling a gap in r²SCAN+rVV10 is usually too narrow, unless the bands are inverted, so it needn't be nearer the real one than the gap without."], "caution": "Some of these results are doubtful; see the notes after them.", "values": {"conductivity_W_per_m_K": 10, "conductivity_by_axis_W_per_m_K": {"a": 15, "b": 15, "c": 0.7}, "isotopically_pure_conductivity_W_per_m_K": 10, "conductivity_in_100_nm_grains_W_per_m_K": 6.2, "conductivity_by_axis_within_one_100_nm_grain_W_per_m_K": {"a": 9.1, "b": 9.1, "c": 0.29}, "frequency_below_which_heat_is_carried_in_100_nm_grains_cm-1": {"50%": 65, "90%": 103}, "percent_of_heat_by_the_lowest_three_branches_in_100_nm_grains": 24, "lattice_thermal_diffusivity_mm2_per_s": 6.1, "isochoric_heat_capacity_MJ_per_m3_K": 1.68, "heat_carriers": {"median_free_path_nm": 55, "median_speed_km_per_s": 2.2, "median_lifetime_ps": 22, "percent_of_heat_capacity_that_carries_half_the_heat": 3.1}, "heat_carriers_along_the_best_direction": {"median_speed_km_per_s": 2.0, "median_lifetime_ps": 22, "percent_of_heat_capacity_that_carries_half_the_heat": 2.1}, "heat_carriers_along_the_worst_direction": {"median_speed_km_per_s": 1.3, "median_lifetime_ps": 76, "percent_of_heat_capacity_that_carries_half_the_heat": 0.08}, "frequency_below_which_heat_is_carried_cm-1": {"50%": 56, "90%": 95}, "percent_of_heat_by_frequency_cm-1": {"0 to 40": 32, "40 to 60": 24, "60 to 80": 24, "80 to 100": 12, "100 to 120": 4, "over 120": 4}, "percent_of_heat_by_branch": {"1": 9, "2": 8, "3": 7, "4": 8, "5": 6, "6": 7, "7 to 36": 55}, "modes_that_carry_the_most_heat": [{"branch": 8, "at": "q = (1/15, 0, 1/3)", "equivalent_wavevectors": 12, "frequency_cm-1": 31, "speed_km_per_s": 3.6, "lifetime_ps": 64, "percent_of_heat": 3.9}, {"branch": 8, "at": "q = (1/15, 0, 0)", "equivalent_wavevectors": 6, "frequency_cm-1": 31, "speed_km_per_s": 3.9, "lifetime_ps": 61, "percent_of_heat": 2.6}, {"branch": 9, "at": "q = (1/15, 0, 1/3)", "equivalent_wavevectors": 12, "frequency_cm-1": 33, "speed_km_per_s": 3.5, "lifetime_ps": 53, "percent_of_heat": 2.1}, {"branch": 3, "at": "q = (1/15, 0, 1/3)", "equivalent_wavevectors": 12, "frequency_cm-1": 21, "speed_km_per_s": 2.5, "lifetime_ps": 67, "percent_of_heat": 1.8}, {"branch": 10, "at": "q = (2/15, 1/15, 1/3)", "equivalent_wavevectors": 24, "frequency_cm-1": 75, "speed_km_per_s": 2.9, "lifetime_ps": 26, "percent_of_heat": 1.6}, {"branch": 11, "at": "q = (1/15, 0, 1/3)", "equivalent_wavevectors": 12, "frequency_cm-1": 37, "speed_km_per_s": 3.2, "lifetime_ps": 40, "percent_of_heat": 1.5}, {"branch": 9, "at": "q = (1/15, 1/15, 1/3)", "equivalent_wavevectors": 12, "frequency_cm-1": 50, "speed_km_per_s": 3.2, "lifetime_ps": 37, "percent_of_heat": 1.4}, {"branch": 10, "at": "q = (2/15, 0, 1/3)", "equivalent_wavevectors": 12, "frequency_cm-1": 60, "speed_km_per_s": 3.4, "lifetime_ps": 34, "percent_of_heat": 1.2}], "heat_capacity_weighted_anharmonic_linewidth_percent_of_frequency": 0.75, "cubic_forces_at_classical_thermal_displacements_percent_of_harmonic": 19, "four_phonon_percent_of_heat_carrying_phonons_scattering": 5, "tunnelling_percent_of_conductivity": 1}, "structure": {"cell": {"a": 3.474, "c": 27.927}, "sites": [["W", "1a", 0, 0, 0], ["W", "1b", 0, 0, 0.5], ["Mo", "2h", "1/3", "2/3", 0.2433], ["Te", "2g", 0, 0, 0.1782], ["Te", "2g", 0, 0, 0.3085], ["Te", "2h", "1/3", "2/3", 0.4346], ["Se", "2h", "1/3", "2/3", 0.0576]], "relaxed_in": "r²SCAN+rVV10", "starting_structure": "a calculated one from the Alexandria database"}, "ground_state": {"method": "r²SCAN+rVV10", "program": "dft", "energy_above_hull_meV_per_atom": 34, "magnetic_order": "none"}, "notes_on_the_results": {"notes": ["The conductivity would be 7% higher without four-phonon scattering, and 11% lower in the relaxation-time approximation.", "Our own correction for the longest sound waves, which phono3py's mesh samples poorly, gives 6% of the conductivity.", "By the fitted force constants, the lowest optical mode at Γ is 15 cm⁻¹, moving the atoms mostly perpendicular to c, with 48% of its kinetic energy on W (29% on W1 and 19% on W2), 27% on Te (26% on Te3) and 25% on Se; and the lowest mode of the waves that double the cell, at A, is 8 cm⁻¹, moving the atoms mostly perpendicular to c, with 65% of its kinetic energy on Te (32% on Te3 and 17% on Te2), 23% on W (23% on W2) and 12% on Mo. Under 40 cm⁻¹ the fit can be off by tens of cm⁻¹, and can hide a weak instability. A mode can be low because its atoms are heavy, so these shares needn't show which atom is held most loosely.", "In its harmonic spectrum, by frozen waves, a mode at Γ or on the zone's boundary is too soft, beside the calculation's noise, to be sure of its frequency or that it's real.", "The remaining notes are on the crystal's structure and ground state.", "In r²SCAN+rVV10, a gap as narrow as this crystal's is often half the real one, or less."]}, "run_times": {"this_property": ["Drawing of randomly displaced supercells: 1 s on 4 vCPUs (AMD EPYC).", "r²SCAN+rVV10 single point, 94 runs: from 10 s (36 atoms, 9 k-points) to 50 s (60 atoms, 12 k-points) on 16 vCPUs, summing to 35 min.", "r²SCAN DFPT permittivity and Born charges with their ground state (12 atoms, 242 k-points, 648-point k-mesh for the density and further k-points of its own for the field's response): 74 s on 16 vCPUs (AMD EPYC).", "phono3py and FourPhonon, phonon Boltzmann transport with three-phonon scattering and randomly sampled four-phonon processes, after a fit of force constants to given forces (12 atoms, 675 three-phonon q-points): 3.7 min on 16 vCPUs (Intel Xeon).", "Together these used 11 vCPU-hours."]}}